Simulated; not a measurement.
{"formula": "Ga11O15N", "space_group": "P1", "property": "band gap under pressure", "method": {"name": "r²SCAN, from cells of slightly less and more volume with the shape and atoms relaxed, at 0 K", "program": "dft", "known_error": "In our tests of r²SCAN on nine mostly stiff crystals without moments, the gap's dE/d ln V was on average 1.0 eV from the measured one and its dE/dP 7 meV per GPa, though a soft crystal's error per GPa can be many times that."}, "notes": ["The remaining notes are on the crystal's structure and ground state.", "The gap in r²SCAN is typically 20 to 30% too narrow, by our tests."], "structure": {"cell": {"a": 5.799, "b": 5.888, "c": 8.178, "alpha": 89.82, "beta": 88.3, "gamma": 89.79}, "sites": [["Ga", "1a", 0, 0, 0], ["Ga", "1a", 0.0031, 0.5124, 0.0097], ["Ga", "1a", 0.2235, 0.2604, 0.265], ["Ga", "1a", 0.4579, 0.5108, 0.529], ["Ga", "1a", 0.4584, 0.9978, 0.528], ["Ga", "1a", 0.4789, 0.7591, 0.1445], ["Ga", "1a", 0.5001, 0.2485, 0.8815], ["Ga", "1a", 0.7308, 0.7517, 0.7646], ["Ga", "1a", 0.7352, 0.2613, 0.2641], ["Ga", "1a", 0.9576, 0.2548, 0.6477], ["Ga", "1a", 0.9806, 0.742, 0.3791], ["O", "1a", 0.22, 0.7603, 0.023], ["O", "1a", 0.2286, 0.248, 0.0151], ["O", "1a", 0.2348, 0.254, 0.5135], ["O", "1a", 0.2463, 0.7554, 0.4998], ["O", "1a", 0.4787, 0.0293, 0.2746], ["O", "1a", 0.4796, 0.4885, 0.2732], ["O", "1a", 0.4963, 0.9926, 0.7555], ["O", "1a", 0.4981, 0.5083, 0.7571], ["O", "1a", 0.7013, 0.2523, 0.5065], ["O", "1a", 0.7093, 0.753, 0.5185], ["O", "1a", 0.7468, 0.7575, 0.0095], ["O", "1a", 0.7498, 0.2424, 0.0222], ["O", "1a", 0.9631, 0.5088, 0.7776], ["O", "1a", 0.9632, 0.9948, 0.7703], ["O", "1a", 0.9795, 0.0164, 0.2553], ["N", "1a", 0.9797, 0.4801, 0.2496]], "relaxed_in": "r²SCAN", "starting_structure": "a calculated one from the Materials Project"}, "values": {"gap_slope_with_pressure_meV_per_GPa": 36.4, "gap_slope_with_log_volume_eV": -7.17, "least_direct_gap_slope_with_log_volume_eV": null, "hydrostatic_bulk_modulus_GPa": 197}, "ground_state": {"method": "r²SCAN", "program": "dft", "energy_above_hull_meV_per_atom": 43, "band_gap_eV": 2.48, "magnetic_order": "none"}, "notes_on_the_results": {"notes": ["With 2% less and more volume (steps of 0.02 in ln V), and the shape and atoms relaxed, the pressure changes by +4.10 and −3.77 GPa, which is a bulk modulus of 197 GPa. Each 1% of volume changes a by 0.35%, b by 0.30% and c by 0.34%, and the angles too.", "The r²SCAN gap changes by +144 meV when squeezed and by −143 meV when stretched, so dE/d ln V is −7.17 eV and dE/dP is 36.4 meV per GPa.", "The least direct gap is given no slope, since the cell folds the bands of a smaller one."]}, "run_times": {"this_property": ["r²SCAN relaxation in a fixed cell, 9 runs (27 atoms, 150 k-points): from 41 s to 2.5 min (both of those: 4 steps) on 16 vCPUs, summing to 15 min.", "r²SCAN single point with band energies, 3 runs (27 atoms, 36 k-points): from 13 s (bands at 36 k-points) to 28 s (bands at 82 k-points) on 16 vCPUs (Intel Xeon), summing to 60 s.", "Together these used 4.2 vCPU-hours."]}}